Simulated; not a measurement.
{"formula": "NdGaO3", "space_group": "Pnma", "property": "sound speeds, the Debye temperature, and rough estimates of the thermal conductivity", "method": {"name": "Christoffel's equation for sound, starting from the crystal as relaxed in r²SCAN", "program": "dft", "run_in": "r²SCAN", "by_quantity": ["Debye temperature, longitudinal speed of sound, transverse speed of sound: r²SCAN, from the elastic constants"], "in_general": "The elastic constants, from strained cells in the ground state's own method, give the speeds and the Debye temperature. Cahill's model gives the conductivity of a glass, and Slack's formula a rough one for the crystal, with no scattering calculated and the anharmonicity guessed from Poisson's ratio. In our test on 51 measured crystals, with r²SCAN's elastic constants, Slack's was typically off by a factor of 2.6, either way. The ground state's own program gives the stresses. Our own scripts fit the elastic constants to them, and apply the published formulas.", "caveats": ["Our PAW files hold the 4f electrons of Nd in the core, as those of a trivalent ion, so its 4f moments and levels are left out unless a method treats that shell by name."]}, "structure": {"cell": {"a": 5.516, "b": 7.721, "c": 5.433}, "sites": [["Nd", "4c", 0.0445, 0.25, 0.4893], ["Ga", "4a", 0, 0, 0], ["O", "4c", 0.4823, 0.25, 0.5802], ["O", "8d", 0.2117, 0.543, 0.7126]], "relaxed_in": "r²SCAN", "starting_structure": "a measured one from the Crystallography Open Database"}, "values": {"longitudinal_sound_speed_of_a_polycrystal_in_km/s": 6.38, "shear_sound_speed_of_a_polycrystal_in_km/s": 3.46, "Debye_mean_of_the_sound_speeds_in_km/s": 3.84, "highest_sound_speed_in_any_direction_in_km/s": 6.72, "lowest_sound_speed_in_any_direction_in_km/s": 3.12, "acoustic_impedance_of_a_polycrystal_in_MRayl": 48.0, "Debye_temperature_from_the_elastic_constants_in_K": 506, "least_lattice_thermal_conductivity_at_300_K_by_Cahill's_model_in_W/(m_K)": 1.2, "lattice_thermal_conductivity_at_300_K_by_Slack's_formula_in_W/(m_K)": 7.2}, "notes_on_the_results": {"notes": ["Sound, from the elastic constants by the DFT code's r²SCAN: in a polycrystal 6.38 km/s lengthwise and 3.46 in shear, from a bulk modulus of 187 GPa, a shear modulus of 89.8 GPa and a density of 7.52 g/cm³. Its acoustic impedance is 48.0 MRayl.", "The three waves' speeds in km/s are 5.78, 3.97 and 3.24 along a; 6.29, 3.97 and 3.76 along b; 6.59, 3.76 and 3.24 along c. Over all directions they range from 3.12 to 6.72.", "Debye temperature: 506 K, from a mean speed of 3.84 km/s, which is over the single crystal's directions and weights the slowest waves most.", "Cahill's model gives 1.20 W/(m K) at 300 K for the conductivity that its lattice would have as a glass, which is roughly the least that it could have.", "Slack's formula gives 7.2 W/(m K) at 300 K, for 20 atoms in the primitive cell and a Grüneisen parameter of 1.73, which is only guessed from Poisson's ratio, 0.29. No scattering of phonons was calculated."]}, "run_times": {"this_calculation": ["r²SCAN relaxation in a fixed cell for the elastic constants, 4 runs (20 atoms, 90 k-points, 4 steps): 10 to 19 s each on 16 vCPUs (AMD EPYC), summing to 61 s.", "r²SCAN relaxation in a fixed cell for the elastic constants, 3 runs (20 atoms, 90 k-points): from 19 s (3 steps) to 51 s (5 steps) on 4 vCPUs, summing to 1.7 min.", "Together these used 23 vCPU-minutes."]}}